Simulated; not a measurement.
{"material": "amorphous Ge₀.₉Ga₀.₁O₁.₉₅ on 4H-SiC", "family": "amorphous insulators on GaN and silicon carbide", "design": {"channel": "4H-SiC", "host": "Ge", "guest": "Ga", "share": 0.1, "nitrogen": 0}, "what": "one periodic stack of amorphous Ge₀.₉Ga₀.₁O₁.₉₅ and 4H-SiC(0001), with two interfaces", "formula": "Ga4C120Ge33H24O84Si120", "method": "Quenched from the melt with the learned potential PET-MAD, and partly relaxed in r²SCAN with the channel's inner planes held. The barriers use this stack's line-up, HSE06 edges for the channel, and dielectric-dependent PBE0 edges for the vibrating glass. The channel is two mirrored halves, whose backs are capped with hydrogen and face each other across a gap.", "check_against_measurements": {"summary": "Barriers for holes were compared with 18 photoemission values from three groups, mostly of simple oxides on GaN. A change of insulator within one group's values was 0.63 eV off, against 1.03 eV for predicting no change, but among the metal oxides alone it was hardly better than predicting no change. Barriers for electrons failed the same check (1.6 eV off, no better than no change), and oxynitrides, the interface's own dipole and the other properties are unchecked.", "properties": {"barrier for holes": {"bar": "missed, with an error in a change of 0.63 eV, where 0.5 was allowed and predicting no change gives 1.03", "least_change_taken_as_resolved": "0.65 eV"}}, "failed": {"barrier for electrons": "an error in a change of 1.63 eV, against a bar of 0.50 and 1.60 for predicting no change"}}, "known_limit": "Against 12 measured cases on GaN and SiC, ten of this method's conduction edges were within about 0.8 eV, as often high as low. MgO's was about 3 eV too low, and that of an oxide of Al and Ti 1.5 eV too high. So a change in the barrier for electrons between insulators was no better than predicting none.", "caveats": ["By our own rule, a cell is partly crystallised if its cations' strongest Bragg peak is over half a perfect crystal's. Glassy ones have 0.15 to 0.4 of it, and some lie between.", "The hybrid's gaps of these glasses can miss those of real films by about 2 eV either way. Silica's is 9.9 eV against a measured 8.9 (Afanas'ev and Stesmans, 2000), and MgO's barriers on GaN are 2.3 eV for holes and 0.1 for electrons, against a measured 1.2 and 2.8 (Supardan and colleagues, 2019)."], "quench_ps": 13.8, "partly_crystallised": false, "strongest_bragg_peak_of_the_cations": 0.282, "barriers_ev": {"electrons": -0.275, "holes": 3.764}, "r2scan_gap_at_one_k_point_ev": 0.776, "largest_force_left_ev_angstrom": 0.046, "structure_from_learned_potential": {"lattice_angstrom": [[9.228, 5.328, 0.0], [-9.228, 5.328, 0.0], [0.0, 0.0, 47.13]], "sites_fractional": [["Si", 0.0016, 0.4957, 0.5829], ["Si", 0.173, 0.836, 0.5836], ["Si", 0.9995, 0.0009, 0.5824], ["Si", 0.164, 0.3335, 0.583], ["Si", 0.3373, 0.6703, 0.5817], ["Si", 0.3383, 0.1749, 0.5837], ["Si", 0.499, 0.4974, 0.5823], ["Si", 0.6653, 0.8321, 0.5795], ["Si", 0.5036, 0.0044, 0.5801], ["Si", 0.6718, 0.3386, 0.5818], ["Si", 0.8342, 0.6674, 0.5813], ["Si", 0.8332, 0.1646, 0.5807], ["C", 0.1672, 0.6665, 0.5694], ["C", 0.3344, 0.0042, 0.5689], ["C", 0.1675, 0.1683, 0.5697], ["C", 0.3324, 0.5003, 0.5692], ["C", 0.5006, 0.8352, 0.5669], ["C", 0.5036, 0.3349, 0.568], ["C", 0.6659, 0.6649, 0.568], ["C", 0.8342, 0.9993, 0.5671], ["C", 0.6697, 0.1707, 0.5682], ["C", 0.8386, 0.5025, 0.5684], ["C", 0.0042, 0.8355, 0.5699], ["C", 0.9997, 0.3318, 0.568], ["Si", 0.1663, 0.6665, 0.5288], ["Si", 0.333, 0.0009, 0.5286], ["Si", 0.1668, 0.167, 0.5289], ["Si", 0.3329, 0.4999, 0.5287], ["Si", 0.4997, 0.8333, 0.5276], ["Si", 0.5005, 0.3333, 0.5284], ["Si", 0.6661, 0.6657, 0.5281], ["Si", 0.8338, 0.0001, 0.5277], ["Si", 0.6671, 0.1676, 0.5281], ["Si", 0.8344, 0.5004, 0.5283], ["Si", 0.0013, 0.834, 0.5288], ["Si", 0.0001, 0.3332, 0.5282], ["C", 0.1667, 0.5, 0.5148], ["C", 0.3333, 0.8333, 0.5148], ["C", 0.1667, 1.0, 0.5148], ["C", 0.3333, 0.3333, 0.5148], ["C", 0.5, 0.6667, 0.5148], ["C", 0.5, 0.1667, 0.5148], ["C", 0.6667, 0.5, 0.5148], ["C", 0.8333, 0.8333, 0.5148], ["C", 0.6667, 1.0, 0.5148], ["C", 0.8333, 0.3333, 0.5148], ["C", 0.0, 0.6667, 0.5148], ["C", 0.0, 0.1667, 0.5148], ["Si", 0.1667, 0.5, 0.4746], ["Si", 0.3333, 0.8333, 0.4746], ["Si", 0.1667, 1.0, 0.4746], ["Si", 0.3333, 0.3333, 0.4746], ["Si", 0.5, 0.6667, 0.4746], ["Si", 0.5, 0.1667, 0.4746], ["Si", 0.6667, 0.5, 0.4746], ["Si", 0.8333, 0.8333, 0.4746], ["Si", 0.6667, 1.0, 0.4746], ["Si", 0.8333, 0.3333, 0.4746], ["Si", 0.0, 0.6667, 0.4746], ["Si", 0.0, 0.1667, 0.4746], ["C", 0.1667, 0.6667, 0.4612], ["C", 0.3333, 0.0, 0.4612], ["C", 0.1667, 0.1667, 0.4612], ["C", 0.3333, 0.5, 0.4612], ["C", 0.5, 0.8333, 0.4612], ["C", 0.5, 0.3333, 0.4612], ["C", 0.6667, 0.6667, 0.4612], ["C", 0.8333, 0.0, 0.4612], ["C", 0.6667, 0.1667, 0.4612], ["C", 0.8333, 0.5, 0.4612], ["C", 0.0, 0.8333, 0.4612], ["C", 0.0, 0.3333, 0.4612], ["Si", 0.1667, 0.6667, 0.4212], ["Si", 0.3333, 0.0, 0.4212], ["Si", 0.1667, 0.1667, 0.4212], ["Si", 0.3333, 0.5, 0.4212], ["Si", 0.5, 0.8333, 0.4212], ["Si", 0.5, 0.3333, 0.4212], ["Si", 0.6667, 0.6667, 0.4212], ["Si", 0.8333, 0.0, 0.4212], ["Si", 0.6667, 0.1667, 0.4212], ["Si", 0.8333, 0.5, 0.4212], ["Si", 0.0, 0.8333, 0.4212], ["Si", 0.0, 0.3333, 0.4212], ["C", 1.0, 0.5, 0.4079], ["C", 0.1667, 0.8333, 0.4079], ["C", 0.0, 0.0, 0.4079], ["C", 0.1667, 0.3333, 0.4079], ["C", 0.3333, 0.6667, 0.4079], ["C", 0.3333, 0.1667, 0.4079], ["C", 0.5, 0.5, 0.4079], ["C", 0.6667, 0.8333, 0.4079], ["C", 0.5, 1.0, 0.4079], ["C", 0.6667, 0.3333, 0.4079], ["C", 0.8333, 0.6667, 0.4079], ["C", 0.8333, 0.1667, 0.4079], ["Si", 1.0, 0.5, 0.3678], ["Si", 0.1667, 0.8333, 0.3678], ["Si", 0.0, 0.0, 0.3678], ["Si", 0.1667, 0.3333, 0.3678], ["Si", 0.3333, 0.6667, 0.3678], ["Si", 0.3333, 0.1667, 0.3678], ["Si", 0.5, 0.5, 0.3678], ["Si", 0.6667, 0.8333, 0.3678], ["Si", 0.5, 1.0, 0.3678], ["Si", 0.6667, 0.3333, 0.3678], ["Si", 0.8333, 0.6667, 0.3678], ["Si", 0.8333, 0.1667, 0.3678], ["C", 0.1667, 0.6667, 0.3544], ["C", 0.3333, 0.0, 0.3544], ["C", 0.1667, 0.1667, 0.3544], ["C", 0.3333, 0.5, 0.3544], ["C", 0.5, 0.8333, 0.3544], ["C", 0.5, 0.3333, 0.3544], ["C", 0.6667, 0.6667, 0.3544], ["C", 0.8333, 0.0, 0.3544], ["C", 0.6667, 0.1667, 0.3544], ["C", 0.8333, 0.5, 0.3544], ["C", 0.0, 0.8333, 0.3544], ["C", 0.0, 0.3333, 0.3544], ["H", 0.1667, 0.6667, 0.3317], ["H", 0.3333, 0.0, 0.3317], ["H", 0.1667, 0.1667, 0.3317], ["H", 0.3333, 0.5, 0.3317], ["H", 0.5, 0.8333, 0.3317], ["H", 0.5, 0.3333, 0.3317], ["H", 0.6667, 0.6667, 0.3317], ["H", 0.8333, 0.0, 0.3317], ["H", 0.6667, 0.1667, 0.3317], ["H", 0.8333, 0.5, 0.3317], ["H", 0.0, 0.8333, 0.3317], ["H", 0.0, 0.3333, 0.3317], ["Si", 0.0013, 0.5049, 0.0004], ["Si", 0.1648, 0.8348, 0.0012], ["Si", 0.0002, 0.0039, 0.001], ["Si", 0.1703, 0.3388, 0.0006], ["Si", 0.3307, 0.6704, 0.0017], ["Si", 0.3311, 0.1709, 0.0001], ["Si", 0.5041, 0.5113, 0.002], ["Si", 0.6679, 0.8391, 0.0008], ["Si", 0.496, 0.0049, 0.9979], ["Si", 0.6708, 0.3396, 0.9986], ["Si", 0.8351, 0.6796, 0.999], ["Si", 0.8402, 0.1721, 0.9997], ["C", 0.1652, 0.6697, 0.0149], ["C", 0.3324, 0.0045, 0.0129], ["C", 0.167, 0.171, 0.0137], ["C", 0.3342, 0.5051, 0.0143], ["C", 0.4996, 0.8395, 0.0124], ["C", 0.5015, 0.3379, 0.0122], ["C", 0.67, 0.6743, 0.0147], ["C", 0.8343, 0.0042, 0.0142], ["C", 0.6673, 0.1698, 0.0115], ["C", 0.8344, 0.5077, 0.012], ["C", 0.0016, 0.8383, 0.014], ["C", 0.0038, 0.3399, 0.0136], ["Si", 0.166, 0.6667, 0.0541], ["Si", 0.3334, 0.0008, 0.0532], ["Si", 0.1666, 0.1671, 0.0536], ["Si", 0.3331, 0.5008, 0.0539], ["Si", 0.5002, 0.835, 0.053], ["Si", 0.5005, 0.3338, 0.053], ["Si", 0.6678, 0.6682, 0.0539], ["Si", 0.8334, 0.0006, 0.0536], ["Si", 0.6665, 0.1669, 0.0525], ["Si", 0.8334, 0.5016, 0.0527], ["Si", 0.9999, 0.8337, 0.0536], ["Si", 0.0007, 0.3345, 0.0534], ["C", 0.1667, 0.5, 0.0667], ["C", 0.3333, 0.8333, 0.0667], ["C", 0.1667, 1.0, 0.0667], ["C", 0.3333, 0.3333, 0.0667], ["C", 0.5, 0.6667, 0.0667], ["C", 0.5, 0.1667, 0.0667], ["C", 0.6667, 0.5, 0.0667], ["C", 0.8333, 0.8333, 0.0667], ["C", 0.6667, 1.0, 0.0667], ["C", 0.8333, 0.3333, 0.0667], ["C", 0.0, 0.6667, 0.0667], ["C", 0.0, 0.1667, 0.0667], ["Si", 0.1667, 0.5, 0.1068], ["Si", 0.3333, 0.8333, 0.1068], ["Si", 0.1667, 1.0, 0.1068], ["Si", 0.3333, 0.3333, 0.1068], ["Si", 0.5, 0.6667, 0.1068], ["Si", 0.5, 0.1667, 0.1068], ["Si", 0.6667, 0.5, 0.1068], ["Si", 0.8333, 0.8333, 0.1068], ["Si", 0.6667, 1.0, 0.1068], ["Si", 0.8333, 0.3333, 0.1068], ["Si", 0.0, 0.6667, 0.1068], ["Si", 0.0, 0.1667, 0.1068], ["C", 0.1667, 0.6667, 0.1202], ["C", 0.3333, 0.0, 0.1202], ["C", 0.1667, 0.1667, 0.1202], ["C", 0.3333, 0.5, 0.1202], ["C", 0.5, 0.8333, 0.1202], ["C", 0.5, 0.3333, 0.1202], ["C", 0.6667, 0.6667, 0.1202], ["C", 0.8333, 0.0, 0.1202], ["C", 0.6667, 0.1667, 0.1202], ["C", 0.8333, 0.5, 0.1202], ["C", 0.0, 0.8333, 0.1202], ["C", 0.0, 0.3333, 0.1202], ["Si", 0.1667, 0.6667, 0.1603], ["Si", 0.3333, 0.0, 0.1603], ["Si", 0.1667, 0.1667, 0.1603], ["Si", 0.3333, 0.5, 0.1603], ["Si", 0.5, 0.8333, 0.1603], ["Si", 0.5, 0.3333, 0.1603], ["Si", 0.6667, 0.6667, 0.1603], ["Si", 0.8333, 0.0, 0.1603], ["Si", 0.6667, 0.1667, 0.1603], ["Si", 0.8333, 0.5, 0.1603], ["Si", 0.0, 0.8333, 0.1603], ["Si", 0.0, 0.3333, 0.1603], ["C", 1.0, 0.5, 0.1735], ["C", 0.1667, 0.8333, 0.1735], ["C", 0.0, 0.0, 0.1735], ["C", 0.1667, 0.3333, 0.1735], ["C", 0.3333, 0.6667, 0.1735], ["C", 0.3333, 0.1667, 0.1735], ["C", 0.5, 0.5, 0.1735], ["C", 0.6667, 0.8333, 0.1735], ["C", 0.5, 1.0, 0.1735], ["C", 0.6667, 0.3333, 0.1735], ["C", 0.8333, 0.6667, 0.1735], ["C", 0.8333, 0.1667, 0.1735], ["Si", 1.0, 0.5, 0.2137], ["Si", 0.1667, 0.8333, 0.2137], ["Si", 0.0, 0.0, 0.2137], ["Si", 0.1667, 0.3333, 0.2137], ["Si", 0.3333, 0.6667, 0.2137], ["Si", 0.3333, 0.1667, 0.2137], ["Si", 0.5, 0.5, 0.2137], ["Si", 0.6667, 0.8333, 0.2137], ["Si", 0.5, 1.0, 0.2137], ["Si", 0.6667, 0.3333, 0.2137], ["Si", 0.8333, 0.6667, 0.2137], ["Si", 0.8333, 0.1667, 0.2137], ["C", 0.1667, 0.6667, 0.2271], ["C", 0.3333, 0.0, 0.2271], ["C", 0.1667, 0.1667, 0.2271], ["C", 0.3333, 0.5, 0.2271], ["C", 0.5, 0.8333, 0.2271], ["C", 0.5, 0.3333, 0.2271], ["C", 0.6667, 0.6667, 0.2271], ["C", 0.8333, 0.0, 0.2271], ["C", 0.6667, 0.1667, 0.2271], ["C", 0.8333, 0.5, 0.2271], ["C", 0.0, 0.8333, 0.2271], ["C", 0.0, 0.3333, 0.2271], ["H", 0.1667, 0.6667, 0.2498], ["H", 0.3333, 0.0, 0.2498], ["H", 0.1667, 0.1667, 0.2498], ["H", 0.3333, 0.5, 0.2498], ["H", 0.5, 0.8333, 0.2498], ["H", 0.5, 0.3333, 0.2498], ["H", 0.6667, 0.6667, 0.2498], ["H", 0.8333, 0.0, 0.2498], ["H", 0.6667, 0.1667, 0.2498], ["H", 0.8333, 0.5, 0.2498], ["H", 0.0, 0.8333, 0.2498], ["H", 0.0, 0.3333, 0.2498], ["O", 0.9772, 0.9272, 0.8215], ["O", 0.9078, 0.57, 0.6616], ["O", 0.7656, 0.95, 0.6647], ["Ge", 0.0906, 0.4744, 0.7261], ["Ga", 0.9083, 0.1776, 0.9298], ["Ge", 0.5077, 0.5722, 0.933], ["O", 0.5064, 0.7022, 0.686], ["O", 0.4343, 0.2064, 0.6681], ["Ge", 0.9398, 0.7991, 0.7941], ["O", 0.9956, 0.4728, 0.6179], ["O", 0.4683, 0.9549, 0.9041], ["O", 0.7486, 0.7015, 0.794], ["Ge", 0.5864, 0.8903, 0.6792], ["Ge", 0.1648, 0.6676, 0.951], ["O", 0.002, 0.5069, 0.8567], ["O", 0.3141, 0.6702, 0.9672], ["O", 0.4294, 0.8883, 0.6659], ["Ge", 0.4972, 0.2564, 0.7581], ["O", 0.9754, 0.6703, 0.8095], ["O", 0.3197, 0.1674, 0.9647], ["O", 0.2532, 0.9585, 0.813], ["O", 0.7576, 0.6421, 0.8618], ["O", 0.4933, 0.4875, 0.6163], ["O", 0.4039, 0.64, 0.9212], ["Ge", 0.4376, 0.3441, 0.6438], ["O", 0.9979, 0.3484, 0.9086], ["O", 0.8432, 0.9844, 0.92], ["Ga", 0.6653, 0.6276, 0.8293], ["Ge", 0.7631, 0.5138, 0.6379], ["Ge", 0.6199, 0.7736, 0.7773], ["O", 0.6866, 0.3536, 0.6165], ["O", 0.978, 0.9962, 0.6174], ["O", 0.9297, 0.0462, 0.7187], ["Ge", 0.6841, 0.3102, 0.9284], ["O", 0.1864, 0.34, 0.9658], ["O", 0.8671, 0.1861, 0.9665], ["Ge", 0.131, 0.8205, 0.8974], ["Ge", 0.8187, 0.9894, 0.6295], ["Ge", 0.3355, 0.5399, 0.6813], ["O", 0.8104, 0.6436, 0.7164], ["O", 0.7742, 0.464, 0.9072], ["O", 0.9949, 0.0002, 0.9664], ["Ge", 0.4997, 0.8169, 0.8415], ["O", 0.6388, 0.4366, 0.7614], ["Ga", 0.6601, 0.0652, 0.8865], ["O", 0.7749, 0.2148, 0.8636], ["O", 0.5304, 0.1663, 0.7858], ["O", 0.2594, 0.4977, 0.7162], ["O", 0.8375, 0.7112, 0.9647], ["O", 0.2339, 0.9767, 0.9179], ["O", 0.1348, 0.1928, 0.9163], ["O", 0.1892, 0.5428, 0.6632], ["O", 0.6021, 0.6805, 0.7459], ["Ge", 0.8661, 0.537, 0.6976], ["O", 0.4151, 0.3915, 0.9229], ["O", 0.1538, 0.0583, 0.869], ["O", 0.3278, 0.3904, 0.6652], ["Ge", 0.8705, 0.1564, 0.6998], ["O", 0.6685, 0.8394, 0.6141], ["O", 0.6112, 0.8811, 0.8732], ["O", 0.138, 0.8058, 0.8601], ["O", 0.2915, 0.4551, 0.7948], ["O", 0.957, 0.25, 0.6672], ["Ge", 0.153, 0.0161, 0.8333], ["O", 0.3233, 0.2355, 0.7629], ["Ge", 0.5395, 0.2921, 0.6972], ["Ge", 0.0674, 0.3939, 0.6423], ["Ge", 0.4097, 0.0346, 0.9306], ["Ge", 0.2199, 0.2761, 0.7843], ["O", 0.3456, 0.1978, 0.6178], ["O", 0.7245, 0.1712, 0.9211], ["O", 0.4756, 0.0058, 0.963], ["O", 0.7586, 0.9542, 0.7731], ["O", 0.3497, 0.6924, 0.6164], ["O", 0.6754, 0.0433, 0.7027], ["Ge", 0.1727, 0.227, 0.8797], ["Ge", 0.6431, 0.5524, 0.7337], ["O", 0.3434, 0.7042, 0.8611], ["O", 0.83, 0.1493, 0.6156], ["O", 0.6177, 0.4705, 0.6602], ["O", 0.1499, 0.3317, 0.6178], ["O", 0.5037, 0.4268, 0.7123], ["Ge", 0.4451, 0.0685, 0.8154], ["O", 0.481, 0.1683, 0.7265], ["O", 0.6848, 0.6786, 0.9192], ["O", 0.5376, 0.4449, 0.8196], ["O", 0.5767, 0.7389, 0.8199], ["O", 0.6757, 0.8426, 0.9662], ["O", 0.8308, 0.6651, 0.6158], ["O", 0.0391, 0.1809, 0.7752], ["O", 0.2424, 0.2077, 0.8196], ["Ge", 0.2675, 0.2703, 0.9431], ["O", 0.1878, 0.7019, 0.914], ["O", 0.7288, 0.3549, 0.7006], ["O", 0.1991, 0.841, 0.6187], ["O", 0.5105, 0.5349, 0.9684], ["O", 0.5018, 0.2122, 0.9187], ["Ge", 0.9276, 0.0209, 0.7552], ["O", 0.5051, 0.0029, 0.6146], ["Ge", 0.3615, 0.8516, 0.6314], ["Ge", 0.0936, 0.6587, 0.8347], ["Ge", 0.2734, 0.6035, 0.7832], ["O", 0.4425, 0.7545, 0.7752], ["O", 0.9558, 0.7686, 0.9084], ["Ge", 0.955, 0.3384, 0.8724], ["O", 0.9936, 0.8974, 0.7625], ["O", 0.6837, 0.3523, 0.964], ["O", 0.162, 0.818, 0.9664], ["O", 0.9413, 0.298, 0.7254], ["O", 0.1223, 0.5334, 0.7619], ["O", 0.0345, 0.5888, 0.7124], ["O", 0.3526, 0.3579, 0.8702], ["Ga", 0.4173, 0.7659, 0.8961], ["Ge", 0.4142, 0.3117, 0.8402], ["O", 0.4568, 0.1748, 0.8457], ["Ge", 0.8336, 0.8672, 0.9476], ["Ge", 0.7871, 0.6275, 0.8969], ["O", 0.2352, 0.6754, 0.8136], ["O", 0.5312, 0.9758, 0.8256], ["O", 0.0596, 0.263, 0.859], ["O", 0.0127, 0.5156, 0.9651]]}, "structure_after_r2scan": {"lattice_angstrom": [[9.228, 5.328, 0.0], [-9.228, 5.328, 0.0], [0.0, 0.0, 47.13]], "sites_fractional": [["Si", 0.9998, 0.4918, 0.5826], ["Si", 0.1715, 0.833, 0.5832], ["Si", 0.9987, 0.9986, 0.582], ["Si", 0.163, 0.3297, 0.582], ["Si", 0.3355, 0.6667, 0.5813], ["Si", 0.3362, 0.1707, 0.5823], ["Si", 0.4979, 0.4942, 0.5821], ["Si", 0.6644, 0.8304, 0.5798], ["Si", 0.5019, 0.0013, 0.58], ["Si", 0.6696, 0.335, 0.5811], ["Si", 0.833, 0.664, 0.5818], ["Si", 0.832, 0.1629, 0.5801], ["C", 0.1655, 0.6633, 0.5693], ["C", 0.3333, 0.001, 0.5685], ["C", 0.166, 0.1649, 0.5689], ["C", 0.3319, 0.4977, 0.5691], ["C", 0.4997, 0.8325, 0.567], ["C", 0.5023, 0.3324, 0.5676], ["C", 0.6654, 0.6632, 0.5685], ["C", 0.833, 0.9972, 0.5671], ["C", 0.668, 0.1677, 0.568], ["C", 0.8372, 0.4999, 0.5684], ["C", 0.0024, 0.8325, 0.5701], ["C", 0.9987, 0.3293, 0.5676], ["Si", 0.1659, 0.6658, 0.5287], ["Si", 0.3329, 0.0003, 0.5284], ["Si", 0.1663, 0.1662, 0.5286], ["Si", 0.3329, 0.4995, 0.5286], ["Si", 0.4997, 0.8329, 0.5276], ["Si", 0.5004, 0.3331, 0.5281], ["Si", 0.6661, 0.6655, 0.5283], ["Si", 0.8336, 0.9997, 0.5277], ["Si", 0.6667, 0.167, 0.5279], ["Si", 0.8344, 0.5001, 0.5283], ["Si", 0.0009, 0.8333, 0.5288], ["Si", 0.9999, 0.3328, 0.5279], ["C", 0.1667, 0.5, 0.5148], ["C", 0.3333, 0.8333, 0.5148], ["C", 0.1667, 1.0, 0.5148], ["C", 0.3333, 0.3333, 0.5148], ["C", 0.5, 0.6667, 0.5148], ["C", 0.5, 0.1667, 0.5148], ["C", 0.6667, 0.5, 0.5148], ["C", 0.8333, 0.8333, 0.5148], ["C", 0.6667, 1.0, 0.5148], ["C", 0.8333, 0.3333, 0.5148], ["C", 0.0, 0.6667, 0.5148], ["C", 0.0, 0.1667, 0.5148], ["Si", 0.1667, 0.5, 0.4746], ["Si", 0.3333, 0.8333, 0.4746], ["Si", 0.1667, 1.0, 0.4746], ["Si", 0.3333, 0.3333, 0.4746], ["Si", 0.5, 0.6667, 0.4746], ["Si", 0.5, 0.1667, 0.4746], ["Si", 0.6667, 0.5, 0.4746], ["Si", 0.8333, 0.8333, 0.4746], ["Si", 0.6667, 1.0, 0.4746], ["Si", 0.8333, 0.3333, 0.4746], ["Si", 0.0, 0.6667, 0.4746], ["Si", 0.0, 0.1667, 0.4746], ["C", 0.1667, 0.6667, 0.4612], ["C", 0.3333, 0.0, 0.4612], ["C", 0.1667, 0.1667, 0.4612], ["C", 0.3333, 0.5, 0.4612], ["C", 0.5, 0.8333, 0.4612], ["C", 0.5, 0.3333, 0.4612], ["C", 0.6667, 0.6667, 0.4612], ["C", 0.8333, 0.0, 0.4612], ["C", 0.6667, 0.1667, 0.4612], ["C", 0.8333, 0.5, 0.4612], ["C", 0.0, 0.8333, 0.4612], ["C", 0.0, 0.3333, 0.4612], ["Si", 0.1667, 0.6667, 0.4212], ["Si", 0.3333, 0.0, 0.4212], ["Si", 0.1667, 0.1667, 0.4212], ["Si", 0.3333, 0.5, 0.4212], ["Si", 0.5, 0.8333, 0.4212], ["Si", 0.5, 0.3333, 0.4212], ["Si", 0.6667, 0.6667, 0.4212], ["Si", 0.8333, 0.0, 0.4212], ["Si", 0.6667, 0.1667, 0.4212], ["Si", 0.8333, 0.5, 0.4212], ["Si", 0.0, 0.8333, 0.4212], ["Si", 0.0, 0.3333, 0.4212], ["C", 1.0, 0.5, 0.4079], ["C", 0.1667, 0.8333, 0.4079], ["C", 0.0, 0.0, 0.4079], ["C", 0.1667, 0.3333, 0.4079], ["C", 0.3333, 0.6667, 0.4079], ["C", 0.3333, 0.1667, 0.4079], ["C", 0.5, 0.5, 0.4079], ["C", 0.6667, 0.8333, 0.4079], ["C", 0.5, 1.0, 0.4079], ["C", 0.6667, 0.3333, 0.4079], ["C", 0.8333, 0.6667, 0.4079], ["C", 0.8333, 0.1667, 0.4079], ["Si", 1.0, 0.5, 0.3678], ["Si", 0.1667, 0.8333, 0.3678], ["Si", 0.0, 0.0, 0.3678], ["Si", 0.1667, 0.3333, 0.3678], ["Si", 0.3333, 0.6667, 0.3678], ["Si", 0.3333, 0.1667, 0.3678], ["Si", 0.5, 0.5, 0.3678], ["Si", 0.6667, 0.8333, 0.3678], ["Si", 0.5, 1.0, 0.3678], ["Si", 0.6667, 0.3333, 0.3678], ["Si", 0.8333, 0.6667, 0.3678], ["Si", 0.8333, 0.1667, 0.3678], ["C", 0.1667, 0.6667, 0.3544], ["C", 0.3333, 0.0, 0.3544], ["C", 0.1667, 0.1667, 0.3544], ["C", 0.3333, 0.5, 0.3544], ["C", 0.5, 0.8333, 0.3544], ["C", 0.5, 0.3333, 0.3544], ["C", 0.6667, 0.6667, 0.3544], ["C", 0.8333, 0.0, 0.3544], ["C", 0.6667, 0.1667, 0.3544], ["C", 0.8333, 0.5, 0.3544], ["C", 0.0, 0.8333, 0.3544], ["C", 0.0, 0.3333, 0.3544], ["H", 0.1667, 0.6667, 0.3317], ["H", 0.3333, 0.0, 0.3317], ["H", 0.1667, 0.1667, 0.3317], ["H", 0.3333, 0.5, 0.3317], ["H", 0.5, 0.8333, 0.3317], ["H", 0.5, 0.3333, 0.3317], ["H", 0.6667, 0.6667, 0.3317], ["H", 0.8333, 0.0, 0.3317], ["H", 0.6667, 0.1667, 0.3317], ["H", 0.8333, 0.5, 0.3317], ["H", 0.0, 0.8333, 0.3317], ["H", 0.0, 0.3333, 0.3317], ["Si", 0.9994, 0.5006, 0.0], ["Si", 0.1638, 0.8319, 0.0006], ["Si", 0.9967, 1.0, 0.0004], ["Si", 0.1681, 0.3331, 0.9997], ["Si", 0.3301, 0.6674, 0.0007], ["Si", 0.3298, 0.1655, 0.0003], ["Si", 0.5017, 0.5067, 0.0015], ["Si", 0.6646, 0.8352, 0.001], ["Si", 0.496, 0.0018, 0.9988], ["Si", 0.668, 0.3352, 0.9986], ["Si", 0.8326, 0.675, 0.9988], ["Si", 0.8367, 0.1682, 0.0008], ["C", 0.1643, 0.6666, 0.0142], ["C", 0.3311, 0.0002, 0.013], ["C", 0.1646, 0.1665, 0.0133], ["C", 0.3319, 0.5012, 0.0134], ["C", 0.4975, 0.8355, 0.0125], ["C", 0.4996, 0.3346, 0.0121], ["C", 0.6674, 0.6702, 0.0143], ["C", 0.8319, 0.0002, 0.0142], ["C", 0.6658, 0.1674, 0.0121], ["C", 0.8327, 0.504, 0.0116], ["C", 0.0001, 0.8354, 0.0133], ["C", 0.0028, 0.3365, 0.0133], ["Si", 0.166, 0.6663, 0.0538], ["Si", 0.3328, 0.9999, 0.0533], ["Si", 0.1659, 0.1663, 0.0535], ["Si", 0.3325, 0.5, 0.0535], ["Si", 0.4997, 0.834, 0.0532], ["Si", 0.5002, 0.3333, 0.053], ["Si", 0.6674, 0.6674, 0.0538], ["Si", 0.8331, 0.9997, 0.0537], ["Si", 0.6661, 0.1665, 0.0528], ["Si", 0.8332, 0.5011, 0.0527], ["Si", 0.9998, 0.8335, 0.0534], ["Si", 0.0012, 0.3343, 0.0534], ["C", 0.1667, 0.5, 0.0667], ["C", 0.3333, 0.8333, 0.0667], ["C", 0.1667, 1.0, 0.0667], ["C", 0.3333, 0.3333, 0.0667], ["C", 0.5, 0.6667, 0.0667], ["C", 0.5, 0.1667, 0.0667], ["C", 0.6667, 0.5, 0.0667], ["C", 0.8333, 0.8333, 0.0667], ["C", 0.6667, 1.0, 0.0667], ["C", 0.8333, 0.3333, 0.0667], ["C", 0.0, 0.6667, 0.0667], ["C", 0.0, 0.1667, 0.0667], ["Si", 0.1667, 0.5, 0.1068], ["Si", 0.3333, 0.8333, 0.1068], ["Si", 0.1667, 1.0, 0.1068], ["Si", 0.3333, 0.3333, 0.1068], ["Si", 0.5, 0.6667, 0.1068], ["Si", 0.5, 0.1667, 0.1068], ["Si", 0.6667, 0.5, 0.1068], ["Si", 0.8333, 0.8333, 0.1068], ["Si", 0.6667, 1.0, 0.1068], ["Si", 0.8333, 0.3333, 0.1068], ["Si", 0.0, 0.6667, 0.1068], ["Si", 0.0, 0.1667, 0.1068], ["C", 0.1667, 0.6667, 0.1202], ["C", 0.3333, 0.0, 0.1202], ["C", 0.1667, 0.1667, 0.1202], ["C", 0.3333, 0.5, 0.1202], ["C", 0.5, 0.8333, 0.1202], ["C", 0.5, 0.3333, 0.1202], ["C", 0.6667, 0.6667, 0.1202], ["C", 0.8333, 0.0, 0.1202], ["C", 0.6667, 0.1667, 0.1202], ["C", 0.8333, 0.5, 0.1202], ["C", 0.0, 0.8333, 0.1202], ["C", 0.0, 0.3333, 0.1202], ["Si", 0.1667, 0.6667, 0.1603], ["Si", 0.3333, 0.0, 0.1603], ["Si", 0.1667, 0.1667, 0.1603], ["Si", 0.3333, 0.5, 0.1603], ["Si", 0.5, 0.8333, 0.1603], ["Si", 0.5, 0.3333, 0.1603], ["Si", 0.6667, 0.6667, 0.1603], ["Si", 0.8333, 0.0, 0.1603], ["Si", 0.6667, 0.1667, 0.1603], ["Si", 0.8333, 0.5, 0.1603], ["Si", 0.0, 0.8333, 0.1603], ["Si", 0.0, 0.3333, 0.1603], ["C", 1.0, 0.5, 0.1735], ["C", 0.1667, 0.8333, 0.1735], ["C", 0.0, 0.0, 0.1735], ["C", 0.1667, 0.3333, 0.1735], ["C", 0.3333, 0.6667, 0.1735], ["C", 0.3333, 0.1667, 0.1735], ["C", 0.5, 0.5, 0.1735], ["C", 0.6667, 0.8333, 0.1735], ["C", 0.5, 1.0, 0.1735], ["C", 0.6667, 0.3333, 0.1735], ["C", 0.8333, 0.6667, 0.1735], ["C", 0.8333, 0.1667, 0.1735], ["Si", 1.0, 0.5, 0.2137], ["Si", 0.1667, 0.8333, 0.2137], ["Si", 0.0, 0.0, 0.2137], ["Si", 0.1667, 0.3333, 0.2137], ["Si", 0.3333, 0.6667, 0.2137], ["Si", 0.3333, 0.1667, 0.2137], ["Si", 0.5, 0.5, 0.2137], ["Si", 0.6667, 0.8333, 0.2137], ["Si", 0.5, 1.0, 0.2137], ["Si", 0.6667, 0.3333, 0.2137], ["Si", 0.8333, 0.6667, 0.2137], ["Si", 0.8333, 0.1667, 0.2137], ["C", 0.1667, 0.6667, 0.2271], ["C", 0.3333, 0.0, 0.2271], ["C", 0.1667, 0.1667, 0.2271], ["C", 0.3333, 0.5, 0.2271], ["C", 0.5, 0.8333, 0.2271], ["C", 0.5, 0.3333, 0.2271], ["C", 0.6667, 0.6667, 0.2271], ["C", 0.8333, 0.0, 0.2271], ["C", 0.6667, 0.1667, 0.2271], ["C", 0.8333, 0.5, 0.2271], ["C", 0.0, 0.8333, 0.2271], ["C", 0.0, 0.3333, 0.2271], ["H", 0.1667, 0.6667, 0.2498], ["H", 0.3333, 0.0, 0.2498], ["H", 0.1667, 0.1667, 0.2498], ["H", 0.3333, 0.5, 0.2498], ["H", 0.5, 0.8333, 0.2498], ["H", 0.5, 0.3333, 0.2498], ["H", 0.6667, 0.6667, 0.2498], ["H", 0.8333, 0.0, 0.2498], ["H", 0.6667, 0.1667, 0.2498], ["H", 0.8333, 0.5, 0.2498], ["H", 0.0, 0.8333, 0.2498], ["H", 0.0, 0.3333, 0.2498], ["O", 0.9743, 0.8721, 0.8197], ["O", 0.8973, 0.5439, 0.6627], ["O", 0.7628, 0.9425, 0.6651], ["Ge", 0.076, 0.4192, 0.7253], ["Ga", 0.9138, 0.1818, 0.9324], ["Ge", 0.4964, 0.5516, 0.932], ["O", 0.493, 0.6742, 0.6848], ["O", 0.4328, 0.1798, 0.6638], ["Ge", 0.9198, 0.7367, 0.7934], ["O", 0.9912, 0.4631, 0.6176], ["O", 0.4921, 0.9217, 0.9096], ["O", 0.7285, 0.6439, 0.7957], ["Ge", 0.572, 0.8619, 0.6794], ["Ge", 0.1617, 0.6623, 0.9506], ["O", 0.9801, 0.4462, 0.8563], ["O", 0.3155, 0.6686, 0.9657], ["O", 0.4232, 0.8712, 0.6655], ["Ge", 0.4712, 0.1797, 0.7551], ["O", 0.9656, 0.612, 0.8076], ["O", 0.3165, 0.1534, 0.9652], ["O", 0.2466, 0.8837, 0.8119], ["O", 0.7531, 0.6144, 0.8621], ["O", 0.4925, 0.4796, 0.6162], ["O", 0.3759, 0.5919, 0.9174], ["Ge", 0.4374, 0.3301, 0.6423], ["O", 0.0232, 0.3278, 0.908], ["O", 0.8274, 0.9783, 0.9198], ["Ga", 0.6439, 0.5686, 0.831], ["Ge", 0.7589, 0.5028, 0.6379], ["Ge", 0.5965, 0.7084, 0.778], ["O", 0.6822, 0.3458, 0.616], ["O", 0.9774, 0.994, 0.6172], ["O", 0.9064, 0.9843, 0.7173], ["Ge", 0.682, 0.2965, 0.9288], ["O", 0.1787, 0.3239, 0.9642], ["O", 0.8568, 0.1772, 0.9675], ["Ge", 0.1247, 0.8122, 0.8948], ["Ge", 0.8217, 0.992, 0.6296], ["Ge", 0.3223, 0.5098, 0.68], ["O", 0.7894, 0.5827, 0.7195], ["O", 0.7716, 0.4528, 0.9083], ["O", 0.9837, 0.9945, 0.9653], ["Ge", 0.5014, 0.7764, 0.8434], ["O", 0.6091, 0.3592, 0.7613], ["Ga", 0.6911, 0.0015, 0.8942], ["O", 0.7959, 0.1362, 0.8669], ["O", 0.5084, 0.0842, 0.781], ["O", 0.2499, 0.4608, 0.7148], ["O", 0.8329, 0.7044, 0.9641], ["O", 0.2531, 0.9593, 0.9146], ["O", 0.1385, 0.149, 0.9163], ["O", 0.1762, 0.5142, 0.6628], ["O", 0.5694, 0.603, 0.7481], ["Ge", 0.8497, 0.4886, 0.6977], ["O", 0.414, 0.3693, 0.9229], ["O", 0.138, 0.9915, 0.8694], ["O", 0.3215, 0.3634, 0.6644], ["Ge", 0.8557, 0.1029, 0.6972], ["O", 0.6702, 0.8422, 0.6146], ["O", 0.6024, 0.8225, 0.875], ["O", 0.1067, 0.7538, 0.8577], ["O", 0.2814, 0.3799, 0.7921], ["O", 0.9508, 0.2166, 0.6656], ["Ge", 0.1438, 0.9336, 0.8339], ["O", 0.2942, 0.1477, 0.7617], ["Ge", 0.5249, 0.2403, 0.6949], ["Ge", 0.0533, 0.3702, 0.6409], ["Ge", 0.4238, 0.0148, 0.9299], ["Ge", 0.2002, 0.1963, 0.7843], ["O", 0.3403, 0.1898, 0.6163], ["O", 0.7387, 0.1738, 0.92], ["O", 0.4818, 0.0027, 0.9639], ["O", 0.7336, 0.8871, 0.7715], ["O", 0.3468, 0.6864, 0.6162], ["O", 0.6611, 0.0033, 0.7046], ["Ge", 0.1784, 0.173, 0.88], ["Ge", 0.6192, 0.4833, 0.735], ["O", 0.3313, 0.7062, 0.8601], ["O", 0.8306, 0.15, 0.6153], ["O", 0.6123, 0.4546, 0.6602], ["O", 0.1472, 0.3221, 0.6167], ["O", 0.484, 0.366, 0.7121], ["Ge", 0.4385, 0.9964, 0.8122], ["O", 0.4607, 0.105, 0.7221], ["O", 0.6758, 0.6663, 0.9187], ["O", 0.5396, 0.3821, 0.8209], ["O", 0.5453, 0.667, 0.8225], ["O", 0.6675, 0.8367, 0.966], ["O", 0.8307, 0.6568, 0.6165], ["O", 0.0193, 0.109, 0.7751], ["O", 0.2359, 0.1336, 0.8195], ["Ge", 0.2638, 0.2505, 0.943], ["O", 0.1795, 0.6873, 0.9128], ["O", 0.7145, 0.3047, 0.6979], ["O", 0.1972, 0.8369, 0.6183], ["O", 0.5066, 0.5282, 0.9676], ["O", 0.5033, 0.1906, 0.9175], ["Ge", 0.9036, 0.9549, 0.7536], ["O", 0.5023, 0.9974, 0.6146], ["Ge", 0.3582, 0.8452, 0.6307], ["Ge", 0.0762, 0.5955, 0.834], ["Ge", 0.2531, 0.5263, 0.7836], ["O", 0.4182, 0.6852, 0.7768], ["O", 0.9518, 0.7585, 0.9076], ["Ge", 0.9644, 0.2887, 0.8726], ["O", 0.9628, 0.8258, 0.7609], ["O", 0.6774, 0.3436, 0.9639], ["O", 0.1603, 0.8137, 0.9655], ["O", 0.9338, 0.2405, 0.7237], ["O", 0.1048, 0.4649, 0.7619], ["O", 0.0146, 0.532, 0.7132], ["O", 0.3609, 0.282, 0.8706], ["Ga", 0.3836, 0.7329, 0.897], ["Ge", 0.4107, 0.239, 0.8387], ["O", 0.452, 0.1009, 0.8428], ["Ge", 0.8221, 0.8559, 0.9481], ["Ge", 0.7811, 0.6128, 0.8977], ["O", 0.2044, 0.574, 0.8158], ["O", 0.54, 0.9165, 0.8202], ["O", 0.0875, 0.235, 0.8589], ["O", 0.0109, 0.5088, 0.9644]]}, "definitions": "The barrier for holes is the channel's valence edge less the insulator's, and that for electrons is the insulator's conduction edge less the channel's. By our own rule, the glass's valence edge passes over one filled level for every 20 anions, which in oxides usually puts it 0.2 to 0.7 eV under the highest, and with nitrogen can put it further. Its conduction edge passes over up to as many empty levels that are spread over fewer than ten atoms.", "run_times": ["r²SCAN and HSE06 on the channel's crystal (8 atoms): 8 s on 16 vCPUs (Intel Xeon).", "melt, quench and vibrations of the glass with PET-MAD, 6 runs (115 atoms): 2,161 to 2,364 s each on 4 vCPUs (AMD EPYC).", "r²SCAN relaxation of the glass in the DFT code, 6 runs (115 atoms): 174 to 769 s each on 16 vCPUs (AMD EPYC, Intel Xeon).", "levels of the glass in the DFT code, once with HSE06 and twice with dielectric-dependent PBE0, 6 runs (115 atoms): 509 to 985 s each on 16 vCPUs (AMD EPYC, Intel Xeon).", "melt and quench of the insulator on the channel with PET-MAD, 10 runs (289 atoms): 1,034 to 2,108 s each on 16 vCPUs (AMD EPYC, Intel Xeon).", "r²SCAN relaxation of the stack in the DFT code, 10 runs (385 atoms): 196 to 466 s each on 16 vCPUs (AMD EPYC, Intel Xeon)."]}